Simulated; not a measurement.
{"formula": "LaPtSi", "space_group": "P-6m2", "property": "relaxed structure and formation energy", "method": {"name": "r²SCAN", "program": "dft", "known_error": "On alloys and other crystals with few anions or none in our tests, it missed measured formation enthalpies by 0.05 eV per atom and volumes by 1.5% on average. Its competing phases and elements may have used any of our builds. Put on one zero, their energies agreed within 0.13 meV per atom in nine of ten, but about one magnetic run in fifty ended in another state."}, "notes": ["A learned potential took the relaxation's first steps, and DFT finished it. No distortion of lower symmetry was looked for, except any that an order of spins or orbitals brings, so the crystal may be unstable against one.", "The values with spin–orbit coupling rest on a further run, with no atom moved. All the others leave it out.", "The hull is built from a list of measured and predicted phases of these elements, in the same method. Most of those were relaxed by a learned potential and then loosely by DFT, which in a few left the potential's cell as it was.", "In our tests the cohesive energies of 22 transition metals missed by 0.4 eV per atom on average, and a compound carries its elements' errors in proportion.", "The states at the Fermi level are averaged over about 0.1 eV.", "The formation energy is relative to double hcp La, fcc Pt and diamond Si."], "values": {"formation_energy_eV_per_atom": -1.216, "energy_above_hull_meV_per_atom": 33, "cohesive_energy_eV_per_atom": 5.98, "band_gap_eV": 0.0, "states_at_fermi_level_per_eV_per_atom": 0.65, "unenhanced_sommerfeld_coefficient_mJ_per_K2_per_mol_of_atoms": 1.53, "density_g_per_cm3": 8.93, "volume_Å3_per_atom": 22.45, "magnetic_order": "none", "formation_energy_with_spin_orbit_eV_per_atom": -1.211, "band_gap_with_spin_orbit_eV": 0.0, "states_at_fermi_level_with_spin_orbit_per_eV_per_atom": 0.68, "dimensions_of_bonding": 3, "is_polar": false, "nearest_neighbours_Å": {"Pt–Si": 2.43, "La–Pt": 3.28}, "neighbours": {"La": "6 Pt at 3.28 Å and 6 Si at 3.28 Å", "Pt": "3 Si at 2.43 Å and 6 La at 3.28 Å", "Si": "3 Pt at 2.43 Å and 6 La at 3.28 Å"}, "lowest_mixture_of_other_formulas": [{"formula": "La3Pt4Si4", "space_group": "Immm", "share_of_atoms": 0.458, "formation_energy_eV_per_atom": -1.2, "structure_is_by_analogy": true}, {"formula": "La3Pt2Si4", "space_group": "C2/m", "share_of_atoms": 0.375, "formation_energy_eV_per_atom": -1.132, "structure_is_from": "Alexandria"}, {"formula": "LaPt", "space_group": "Cmcm", "share_of_atoms": 0.167, "formation_energy_eV_per_atom": -1.273, "structure_is_from": "the Materials Project"}], "energy_above_that_mixture_meV_per_atom": -29}, "measured": ["Measured on LaPtSi (tI12, I41md): band gap 0 eV (a metal, no gap)."], "structure": {"cell": {"a": 4.206, "c": 4.397}, "sites": [["La", "1a", 0, 0, 0], ["Pt", "1d", "1/3", "2/3", 0.5], ["Si", "1f", "2/3", "1/3", 0.5]], "relaxed_in": "r²SCAN", "before_relaxation": {"source": "a calculated one from the Alexandria database", "space_group": "P-6m2", "cell": {"a": 4.222, "c": 4.367}, "sites": [["La", "1a", 0, 0, 0], ["Pt", "1d", "1/3", "2/3", 0.5], ["Si", "1f", "2/3", "1/3", 0.5]]}}, "notes_on_the_results": {"notes": ["The crystal lies 33 meV per atom above another structure of this formula, one from the Materials Project in space group I4_1md. That structure has a formation energy of −1.249 eV per atom and 22.2 Å³ per atom, and is listed with 6 atoms in its primitive cell. On its own mesh of k-points, that structure's gap is zero in r²SCAN.", "No lower state came from starting with parallel or opposed spins."]}, "run_times": {"relaxation_and_ground_state": ["The learned potential PET-MAD, first guess at the structure, which DFT may not use (3 atoms): 13 s on 4 vCPUs (AMD EPYC).", "r²SCAN single point, 10 runs: from 7 s (3 atoms, 648 k-points, light settings) to 33 s (6 atoms, 432 k-points, spin-polarised, light settings) on 4 vCPUs (Intel Xeon), summing to 2.3 min.", "r²SCAN relaxation (3 atoms, 9×9×9 k-mesh, 6 steps): 13 s on 4 vCPUs (Intel Xeon).", "r²SCAN relaxation (3 atoms, 3,840 k-points, 3 steps): 11 s on 16 vCPUs (Intel Xeon).", "r²SCAN single point with band energies (3 atoms, 900 k-points, bands at 258 k-points): 14 s on 4 vCPUs (Intel Xeon).", "r²SCAN single point with density of states (3 atoms, 2,548 k-points): 19 s on 4 vCPUs (Intel Xeon).", "r²SCAN+SOC single point with density of states (3 atoms, 2,548 k-points): 17 s on 16 vCPUs (Intel Xeon).", "Together these used 21 vCPU-minutes."]}}